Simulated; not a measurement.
{"formula": "Sc4NiRh2Zn", "space_group": "R-3m", "property": "relaxed structure and formation energy", "method": {"name": "r²SCAN", "program": "dft", "known_error": "On alloys and other crystals with few anions or none in our tests, it missed measured formation enthalpies by 0.05 eV per atom and volumes by 1.5% on average. Its competing phases and elements may have used any of our builds. Put on one zero, their energies agreed within 0.13 meV per atom in nine of ten, but about one magnetic run in fifty ended in another state."}, "notes": ["A learned potential took the relaxation's first steps, and DFT finished it. No distortion of lower symmetry was looked for, except any that an order of spins or orbitals brings, so the crystal may be unstable against one.", "The hull is built from a list of measured and predicted phases of these elements, in the same method. Most of those were relaxed by a learned potential and then loosely by DFT, which in a few left the potential's cell as it was.", "In our tests the cohesive energies of 22 transition metals missed by 0.4 eV per atom on average, and a compound carries its elements' errors in proportion.", "The states at the Fermi level are averaged over about 0.1 eV.", "A label such as Sc1 counts that element's sites, in the structure's order.", "The formation energy is relative to hcp Sc (ferromagnetic in r²SCAN, unlike the real metal; the moments lower that metal by about 40 meV per Sc atom), ferromagnetic fcc Ni, fcc Rh and hcp Zn.", "Our list of phases has no other structure of this formula, so none was compared."], "values": {"formation_energy_eV_per_atom": -0.726, "energy_above_hull_meV_per_atom": 30, "cohesive_energy_eV_per_atom": 4.87, "band_gap_eV": 0.0, "states_at_fermi_level_per_eV_per_atom": 0.56, "unenhanced_sommerfeld_coefficient_mJ_per_K2_per_mol_of_atoms": 1.32, "density_g_per_cm3": 6.29, "volume_Å3_per_atom": 16.81, "magnetic_order": "none", "dimensions_of_bonding": 3, "is_polar": false, "nearest_neighbours_Å": {"Sc–Ni": 2.72, "Sc–Rh": 2.74, "Sc–Zn": 2.82}, "neighbours": {"Sc1": "1 Ni at 2.72 Å, 4 Rh (3 at 2.77 and 1 at 2.88 Å), 3 Zn at 2.82 Å and 6 Sc (3 at 3.22 and 3 at 3.32 Å)", "Sc2": "4 Rh (1 at 2.74 and 3 at 2.81 Å), 3 Ni at 2.77 Å, 1 Zn at 2.86 Å and 6 Sc (3 at 3.16 and 3 at 3.22 Å)", "Ni": "8 Sc (2 at 2.72 and 6 at 2.77 Å) and 6 Rh at 3.23 Å", "Rh": "8 Sc at 2.74 to 2.88 Å, 3 Ni at 3.23 Å and 3 Zn at 3.23 Å", "Zn": "8 Sc (6 at 2.82 and 2 at 2.86 Å) and 6 Rh at 3.23 Å"}, "lowest_mixture_of_other_formulas": [{"formula": "Sc2NiZn", "space_group": "P4/mmm", "share_of_atoms": 0.5, "formation_energy_eV_per_atom": -0.438, "structure_is_from": "Alexandria"}, {"formula": "ScRh", "space_group": "Pm-3m", "share_of_atoms": 0.5, "formation_energy_eV_per_atom": -1.075, "structure_is_from": "the Materials Project"}], "energy_above_that_mixture_meV_per_atom": 30}, "structure": {"cell": {"a": 4.56, "c": 22.408}, "sites": [["Sc", "6c", 0, 0, 0.1216], ["Sc", "6c", 0, 0, 0.3723], ["Ni", "3a", 0, 0, 0], ["Rh", "6c", 0, 0, 0.25], ["Zn", "3b", 0, 0, 0.5]], "relaxed_in": "r²SCAN", "before_relaxation": {"source": "a calculated one from the Alexandria database", "space_group": "R-3m", "cell": {"a": 4.597, "c": 22.537}, "sites": [["Sc", "6c", 0, 0, 0.1216], ["Sc", "6c", 0, 0, 0.3722], ["Ni", "3a", 0, 0, 0], ["Rh", "6c", 0, 0, 0.2498], ["Zn", "3b", 0, 0, 0.5]]}}, "notes_on_the_results": {"notes": ["No lower state came from starting with parallel or opposed spins."]}, "run_times": {"relaxation_and_ground_state": ["The learned potential PET-OMat, first guess at the structure, which DFT may not use (8 atoms): 7 s on 4 vCPUs (Intel Xeon).", "r²SCAN single point, 7 runs: from 8 s (8 atoms, 64 k-points, spin-polarised) to 34 s (16 atoms, 128 k-points, spin-polarised, light settings) on 4 vCPUs (AMD EPYC), summing to 1.8 min.", "r²SCAN single point, 2 runs (16 atoms, 128 k-points, spin-polarised, light settings): 17 to 20 s each on 16 vCPUs (AMD EPYC).", "r²SCAN relaxation (8 atoms, 256 k-points, 4 steps): 14 s on 4 vCPUs (AMD EPYC).", "r²SCAN single point with band energies (8 atoms, 392 k-points, bands at 180 k-points): 10 s on 16 vCPUs (AMD EPYC).", "Together these used 21 vCPU-minutes."]}}